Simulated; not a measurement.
{"fragment": "H", "formula": "H", "covered_by": "I*, 7 in the cell, or 7.5 a nm²", "face": "NiAl(110)", "about": "Part of a network of reactions for the thermal atomic layer deposition of NiAl on itself. The slab was cut from the crystal at rev-vdW-DF2's lattice (a = 2.881 Å), and is 6.2 Å thick, with its lowest 50% of atoms held and Al and Ni outermost. In rev-vdW-DF2 it had the lowest surface energy of 8 endings of 5 low-index faces that aren't polar, each in its smallest cell, at chemical potentials midway between those of the film's equilibria with its two neighbouring solids. In rev-vdW-DF2's tests of this slab with Cl, CO and an adatom, a finer k-mesh than the energies' moved an energy of adsorption by up to 0.02 eV (1.2%), a wider cell (where the site was the same) by 0.01 eV (1.1%), and more held layers by 0.04 eV (2.9%), where the percentages are of those energies' mean size.", "method": "Plane-wave PAW DFT in our DFT code. rev-vdW-DF2 made the structures and vibrations, from starts that learned potentials proposed, and r²SCAN+rVV10, optB88-vdW and RPBE are single points on those structures. optB88-vdW is close kin to rev-vdW-DF2, so their agreement shows little. RPBE has no dispersion, so it binds large fragments too weakly, to the slab and to each other. A star marks what is adsorbed. Energies are electronic, with no zero-point energy unless they say so. PET-MAD ran with D3 dispersion. The slab is Al32Ni32, with its lowest 32 atoms held, in a cell of 0.94 nm² by 22.5 Å, with a dipole correction. Its k-mesh is 2×2 shifted for structures and 3×3 for energies, which are extrapolated from a Gaussian smearing of 0.2 eV. Each energy had a search for lower electronic states. rev-vdW-DF2's also tested for a magnet, and the other methods have spin only where it found one. In a bond or a structure the slab's atoms are marked (s) and the layer's (l), and z is from the slab's highest atom under the layer alone. Atoms count as bonded within 1.22 times the sum of their covalent radii plus 0.1 Å, and hollows of different stacking aren't told apart. Wavenumbers are with the slab held still, so by the reduced mass the stretch of a bond to one of its atoms is too low, by up to about half where that atom is much the lighter. The layer is held still too, so the stretch of a heavy atom's bond to one of its light atoms can be several times too low. The layer's copies are spectators, and whatever the equation names is added to them. Every structure has that same count, which stay whole on the slab but are arranged anew, and its energy is taken against the layer alone, as its own search arranged it, which needn't be the lowest way. What is added can squeeze the spectators into the rest of a small cell, which can cost more than on a wide face at this coverage. Only a metal atom that is added, bare or in a complex, may bond to spectators, and not if one of its ligands is their like. Any other bond to one counts as another species, and so as another step. Whether such a layer would form, or last at a process's temperature, isn't tested here.", "the_layer_alone_in_rev-vdW-DF2": {"copies_by_their_bonds": {"I to 2 Al and 1 Ni": 4, "I to 2 Al and 2 Ni": 2, "I to 1 Al": 1}}, "known_errors": ["Against 9 binding energies of H, O and small molecules on Ru, Rh and Ir, derived from measurements, the mean absolute error was 0.33 eV (29% of the mean size) in rev-vdW-DF2, 0.49 (43%) in r²SCAN+rVV10, 0.33 (29%) in optB88-vdW and 0.29 (25%) in RPBE. In rev-vdW-DF2, all of them were too strong. RPBE's error is mostly that of NH₃ and two alkanes, which it binds too weakly or not at all. In rev-vdW-DF2, 7 differences between them of over 0.2 eV (0.61 on average) were 25% off, and 100% had the right sign. So rev-vdW-DF2 missed our pass mark (0.2 eV and 25%, with differences under 50% off and 85% right in sign). Trends between faces are barely tested. No measured case had a halogen, a precursor or a large ligand, or was on Mo or a compound.", "That check is of clean faces. Among spectators only two values were checked, water's binding among O on Ru and CO's barrier to burning among O on Rh (with 0.44 of a layer, against the measured 0.5), and the mean absolute error was 0.18 eV (20% of the mean size) in rev-vdW-DF2, 0.33 (37%) in r²SCAN+rVV10, 0.18 (21%) in optB88-vdW and 0.27 (30%) in RPBE. These are too few for a pass.", "A lower arrangement may exist. A fragment that is no step's reactant has seldom had such a start.", "Of 161 random states and tops on covered faces, a search twice as long from another seed found one lower by over 0.1 eV for 29 (18%), by 1.12 eV at most, and only a higher one for 25. It found one for 1 of the 2 that had none.", "In 14 random cases with no spin in the narrower cells, VASP's r²SCAN+rVV10 gave the saddles' heights over their two ends within 0.008 eV of this program's on average (1.0% of their mean size), and 0.04 eV at worst."], "search": "The learned potential PET-MAD relaxed 72 starts, and then 32 changes to the lowest. Some were set aside, as a spectator rose out of contact with the slab (16 starts). Another learned potential relaxed the lowest again. DFT relaxed 5 of the proposed structures.", "reaction": "0.5 H2(g) → H*", "its_energy_eV": {"covered": {"rev-vdW-DF2": 0.0, "r²SCAN+rVV10": -0.1, "optB88-vdW": 0.04, "RPBE": 0.19, "range": "0.29 eV, of values near zero (0.14 eV without RPBE)", "signs": "differ"}, "clean": {"rev-vdW-DF2": -0.31, "r²SCAN+rVV10": -0.45, "optB88-vdW": -0.25, "RPBE": -0.18}}, "rise_from_the_clean_face_eV": {"rev-vdW-DF2": 0.3, "r²SCAN+rVV10": 0.35, "optB88-vdW": 0.29, "RPBE": 0.36, "range": "0.07 eV, 22% of their mean size (0.06 eV without RPBE)", "signs": "agree"}, "in_rev-vdW-DF2": {"bonded": "H to 1 Al and 2 Ni", "bonded_on_the_clean_face": "H to 1 Al and 2 Ni", "bonds_to_the_slab_Å": {"H1–Ni(s)": [1.64, 1.67], "H1–Al(s)": [1.88]}, "bader_charge_e": -0.42, "work_function_eV": {"the_layer_alone": 4.77, "with_it": 4.79}, "wavenumbers_cm-1": "781 1107 1262", "to_the_nearest_spectators_Å": ["H1–I(l) 2.91", "H1–I(l) 3.15", "H1–I(l) 3.22"], "structure_Å": "H1 0.00 0.00 0.33; Al(s) -1.40 0.96 -0.47; Ni(s) 1.08 0.85 -0.56; Ni(s) -0.44 -1.40 -0.47; I(l) -0.07 -2.37 2.02; I(l) 2.06 2.00 1.62; I(l) -2.85 0.23 1.81"}, "run_times": ["a search for a fragment's layers with the learned potential PET-MAD (74 atoms): 964 s on 16 vCPUs (AMD EPYC).", "anneals by molecular dynamics, and relaxations with a learned potential, and not DFT (71 atoms): 58 s on one shared H100.", "relaxations with a learned potential, and not DFT, 2 runs (71 to 72 atoms): 1 to 2 s each on one shared H100.", "rev-vdW-DF2 relaxation of a slab in our DFT code, 10 runs (71 to 72 atoms): 32 to 89 s each on 16 vCPUs (AMD EPYC, Intel Xeon).", "rev-vdW-DF2 single point on a slab in our DFT code, with a search for lower electronic states, 3 runs (71 to 72 atoms): 17 to 361 s each on 16 vCPUs (AMD EPYC, Intel Xeon).", "a search for a fragment's poses with the learned potential PET-MAD (65 atoms): 31 s on 16 vCPUs (AMD EPYC).", "a search for a fragment's poses among spectators with the learned potential PET-MAD (72 atoms): 209 s on 16 vCPUs (AMD EPYC).", "r²SCAN+rVV10 single point on a slab in our DFT code, with a search for lower electronic states, 2 runs (71 to 72 atoms): 93 to 149 s each on 16 vCPUs (AMD EPYC).", "optB88-vdW single point on a slab in our DFT code, with a search for lower electronic states, 2 runs (71 to 72 atoms): 46 to 47 s each on 16 vCPUs (AMD EPYC, Intel Xeon).", "RPBE single point on a slab in our DFT code, with a search for lower electronic states, 2 runs (71 to 72 atoms): 43 to 53 s each on 16 vCPUs (AMD EPYC, Intel Xeon).", "rev-vdW-DF2 force constants of an adsorbate by finite differences in our DFT code (72 atoms): 147 s on 16 vCPUs (Intel Xeon)."]}